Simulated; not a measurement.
{"formula": "Mg6RhAu2", "space_group": "P-3m1", "property": "electric field gradients and quadrupole couplings", "method": {"name": "r²SCAN", "program": "dft", "known_error": "These runs use's own PAW data, which differ from the ground state's."}, "notes": ["The gradients are for atoms at rest. Vzz is the tensor's principal value of largest size. A coupling is the size of eQVzz/h, for the isotope's tabulated quadrupole moment Q (Stone, IAEA, INDC(NDS)-0833, 2021). A site's number counts its element's sites in the structure's order.", "Spin–orbit coupling is left out, which can move the gradients at and beside Au. In our tests it moved some heavy elements' by next to nothing, and Bi's in Bi₂Se₃ by over half."], "caution": "Some of these results are doubtful; see the notes after them.", "structure": {"cell": {"a": 4.637, "c": 8.617}, "sites": [["Mg", "2c", 0, 0, 0.2987], ["Mg", "2d", "1/3", "2/3", 0.0847], ["Mg", "2d", "1/3", "2/3", 0.4382], ["Rh", "1a", 0, 0, 0], ["Au", "2d", "1/3", "2/3", 0.7595]], "relaxed_in": "r²SCAN", "starting_structure": "a calculated one from the Alexandria database"}, "values": {"sites": {"Mg1": {"Vzz_1e21_V_per_m2": 0.02}, "Mg2": {"Vzz_1e21_V_per_m2": 0.78, "asymmetry": 0.0, "isotope": "25Mg", "quadrupole_coupling_size_MHz": 3.75, "highest_NQR_line_MHz": 1.12}, "Mg3": {"Vzz_1e21_V_per_m2": -0.77, "asymmetry": 0.0, "isotope": "25Mg", "quadrupole_coupling_size_MHz": 3.7, "highest_NQR_line_MHz": 1.11}, "Rh": {"Vzz_1e21_V_per_m2": 1.19, "asymmetry": 0.0}, "Au": {"Vzz_1e21_V_per_m2": -2.38, "asymmetry": 0.0, "Vzz_axis": "along c (towards a neighbouring Mg)", "isotope": "197Au", "quadrupole_coupling_size_MHz": 31.4, "highest_NQR_line_MHz": 15.7}}}, "ground_state": {"method": "r²SCAN", "program": "dft", "energy_above_hull_meV_per_atom": 84, "magnetic_order": "none"}, "notes_on_the_results": {"notes": ["At Au, a coarser mesh of k-points changes the gradient by 10%.", "By Löwdin's projections in the DFT code, Au's d orbitals hold 9.81 electrons, and dxy + dx²−y² − (dxz + dyz)/2 − dz² is 0.00, with z along the axis of Vzz. These counts move charge from anions to cations, so they compare only between sites with like neighbours, and to about 0.03 electron. A positive imbalance makes Vzz more positive, but uneven p orbitals, which aren't counted, often outweigh it.", "The gradient at Au is less sure than the known error says. Those of linear gold(I) were 11 to 38% too small, and those of square-planar gold(III) up to 1.9 mm/s off, most of all where the measured one is near zero.", "At Mg1, Mg2, Mg3 and Rh, a coarser mesh of k-points may change the gradient by up to a quarter, or by 0.04 × 10²¹ V/m² where it is small.", "At Mg1 the asymmetry comes out as 0.00, and 25Mg's coupling and highest NQR line as 0.096 and 0.029 MHz. Only Vzz is given as a value, and it shows only that the gradient is near zero, since in a metal so small a one may be mostly the k-mesh's noise."]}, "run_times": {"this_property": ["r²SCAN single point with electric field gradients (9 atoms, 3,000 k-points): 67 s on 4 vCPUs (Intel Xeon).", "r²SCAN single point with electric field gradients on a coarser k-mesh as a check (9 atoms, 1,536 k-points): 68 s on 4 vCPUs (Intel Xeon).", "r²SCAN single point (9 atoms, 648 k-points): 25 s on 4 vCPUs (Intel Xeon).", "Together these used 11 vCPU-minutes."]}}